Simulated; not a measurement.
{"film": "amorphous Ga–Zn oxide (Ga:Zn = 2:1)", "defect": "one H in an oxygen vacancy", "method": "Plane-wave PAW DFT in VASP 6.6.1, with the potentials In_d, Ga_d_GW, Zn, O and H, at 450 eV, in a periodic amorphous cell of about 72 metal atoms, made self-consistent at the one k-point (¼, ¼, ¼). Each run begins with a rough one in PBEsol, which in a charged cell gives a BRMIX warning, as it starts from neutral atoms. Every run is a single point at a structure that r²SCAN relaxed in our DFT code, in a cell that a learned potential had quenched. A defect's structure is a minimum from a search about one site. It needn't be the lowest there, nor its charge the stable one. The cell has one defect for about 100 O, and a uniform background cancels any charge. Its O are matched to the perfect film's by the least movement, which also names any vacant site, and a distance from the defect is from the nearest of that site and its H. r²SCAN and LAK are meta-GGAs, and HSE06 is a screened hybrid. A hyperfine coupling, as ESR or ENDOR sees it, is between the cell's one unpaired electron and a nucleus, with the atoms at rest, scalar relativity and no spin–orbit coupling. It has an isotropic (Fermi contact) part and a dipolar one, and its principal values include both. The core's polarisation is included for O, and left out for the metals. The nuclear g-factors are 5.586 for ¹H, −0.758 for ¹⁷O, 1.231 for ¹¹⁵In, 1.344 for ⁶⁹Ga and 0.350 for ⁶⁷Zn, from PySCF's table. An atom's spin is that within its own sphere, so the atoms' spins add up to less than one, and H's small sphere holds only about 37% of a neutral H atom's. The spread is the share of the atoms over which the spin lies, by the participation ratio of their spins' sizes. The pattern's standard deviation is that in field of all the ESR lines together, resolved splittings included, from the couplings of all the cell's In, Ga and H, taken as those isotopes, over all directions, at a g of 2 and in a much greater field. It isn't one line's width, and where one nucleus gives most of it, ESR may see separate lines. In, Ga and Zn count as bonded to O within 2.65, 2.35 and 2.5 Å, and to H within 2.45, 2.2 and 2.25, and H to O within 1.3.", "film's_making": "The film is modelled by 8 cubic, periodic and stoichiometric cells of 168 atoms, with no surface and no hydrogen of their own. A learned potential cooled each from a melt, at 10 K/ps from 1,900 to 700 K, at no pressure. r²SCAN relaxed the cells to zero pressure, though a cube keeps a shear stress of about 1 GPa, and aged them: it put a vacancy (neutral, and +2) or a proton at each O, or a hydride beside each metal atom, relaxed, undid that and relaxed again, and kept any form that was over 0.04 eV lower with no O–O or metal–metal bond. A wider search can still find lower ones. A sputtered or ALD film isn't made so, and its structure may differ.", "known_errors": "Such a form is almost never the stable one, and many sites have none. Of about 2,100, 99% lay over the mean of the two neighbouring charges in HSE06, and a neutral H atom by 1.7 to 3.2 eV. In eight small radicals in r²SCAN, each element's largest principal values were on average within 3% of those of PySCF with all electrons. In another, whose spin lies in a p orbital of O, r²SCAN's isotropic part there was 50% too large, and HSE06's 4%. At a Zn with spin in its d shell, the core's term that is left out can exceed the isotropic coupling. In six defects' cells in r²SCAN, four k-points moved the largest isotropic coupling by at most 3%, though in three the gap closed, so a larger cell, which wasn't tried, might not hold the electron so. LAK's and HSE06's values are at r²SCAN's structure, and would differ at their own. No second code has repeated a film.", "lab_check": "Against the largest principal values at ten nuclei, of interstitial Zn in ZnSe, H in CaF₂, muonium in MgO and the radicals ZnH, GaO and InO, HSE06's median miss was 5%, with eight within 30%, which passes our bars of 15% and three quarters. r²SCAN's was 5%, and LAK's 6%. But the only Ga and In among them, in GaO and InO, were 46 and 68% too small in HSE06, 30 and 44% in r²SCAN, and 10 and 12% in LAK. We found no measured coupling of a vacancy, or in a film.", "series": "Hyperfine couplings: single H atoms in oxygen vacancies in amorphous Ga–Zn oxide (Ga:Zn = 2:1)", "cell": {"name": "cell 5, site 118", "atoms_with_no_defect": "Ga48 Zn24 O96", "side_Å": 12.79, "film's_density_g/cm³": 5.08}, "charge": "0", "hydrogen_is": "H on metal", "metals_about_the_vacant_site_in_the_perfect_film": "Ga2Zn2", "atoms_within_4_Å_of_the_defect_or_described_below,_by_their_numbers_in_this_cell,_xyz_in_Å": "the vacant site: 0.60 -0.98 0.79; H 167: 0.00 0.00 0.00; Ga 29: -1.07 -1.26 -0.18; Ga 33: -0.15 -1.27 2.37; Zn 54: 1.57 0.89 0.43; O 108: 2.13 -0.06 -1.17; O 96: -1.77 -0.66 1.64; O 109: -0.16 -1.85 -1.79; Ga 1: 0.79 -0.42 -2.43; O 133: -1.11 2.41 -0.16; Zn 53: 2.88 -1.67 -0.53; O 144: -2.52 -0.31 -1.02; Zn 71: 1.40 -3.56 1.60; O 156: 2.83 0.46 2.07; O 106: 0.86 2.12 1.90; O 118: 2.07 -3.35 -0.25; O 83: -0.31 -3.12 2.76; O 153: -1.62 -3.02 0.37; O 147: 2.51 -2.44 2.80; O 99: 0.27 -0.26 3.85; O 119: -0.41 0.86 -3.11; Ga 47: -2.09 0.87 -2.37; Ga 19: 3.74 -1.16 2.30; Ga 6: -0.78 3.11 1.51; O 93: 2.93 2.47 0.15; O 146: 4.41 -1.38 0.60; Ga 3: 1.91 1.51 3.41; Ga 9: -3.48 -0.07 1.68; O 75: -1.91 2.13 2.72; Ga 5: -0.95 3.53 -1.60; Ga 32: -0.61 -0.85 5.40", "electrons": "one more than O²⁻, OH⁻, H⁻ and H₂ need", "spin's_spread": {"r²SCAN": 0.029, "LAK": 0.028, "HSE06": 0.026}, "atom_with_the_most_spin_in_its_sphere": {"r²SCAN": "Ga 33", "LAK": "Ga 33", "HSE06": "Ga 33"}, "nuclei,_which_are_any_H_and_the_atoms_with_the_most_spin_or_contact_density": [{"nucleus": "¹H of atom 167", "neighbours_(and_how_many_O_each_metal_has)": "Ga at 1.67 Å (4 O), Zn at 1.86 Å (4 O); nearest O at 2.43 and 2.50 Å", "spin_in_s,_p_and_d": {"r²SCAN": "0.042 0.001 0.000", "LAK": "0.040 0.001 0.000", "HSE06": "0.037 0.001 0.000"}, "isotropic_coupling_MHz": {"r²SCAN": 165, "LAK": 159, "HSE06": 146}, "principal_values_MHz": {"r²SCAN": [161, 164, 171], "LAK": [154, 157, 165], "HSE06": [141, 144, 152]}}, {"nucleus": "⁶⁹Ga of atom 33", "neighbours": "O at 1.83, 1.88 and 1.90 Å; nearest metal Ga at 2.72 Å", "from_the_defect_Å": 1.77, "in_the_perfect_film": "O at 1.80, 1.85, 1.86 and 1.88 Å; nearest metal Ga at 2.72 Å", "moved_from_there_Å": 0.1, "spin_in_s,_p_and_d": {"r²SCAN": "0.149 0.119 0.005", "LAK": "0.155 0.122 0.004", "HSE06": "0.153 0.120 0.008"}, "isotropic_coupling_MHz": {"r²SCAN": 2965, "LAK": 3080, "HSE06": 2998}, "principal_values_MHz": {"r²SCAN": [2890, 2891, 3114], "LAK": [2998, 3000, 3241], "HSE06": [2921, 2922, 3152]}}, {"nucleus": "¹⁷O of atom 83", "neighbours_(and_how_many_O_each_metal_has)": "Ga at 1.90 Å (3 O), Ga at 1.93 Å (5 O), Zn at 2.12 Å (4 O), Ga at 2.14 Å (5 O)", "from_the_defect_Å": 3.04, "in_the_perfect_film": "Ga at 1.88 Å (4 O), Ga at 1.95 Å (5 O), Zn at 2.11 Å (4 O), Ga at 2.18 Å (5 O)", "moved_from_there_Å": 0.05, "spin_in_s,_p_and_d": {"r²SCAN": "0.009 0.064 0.000", "LAK": "0.009 0.066 0.000", "HSE06": "0.010 0.063 0.000"}, "isotropic_coupling_MHz": {"r²SCAN": -85, "LAK": -85, "HSE06": -85}, "principal_values_MHz": {"r²SCAN": [-72, -72, -111], "LAK": [-72, -72, -110], "HSE06": [-72, -72, -112]}}, {"nucleus": "¹⁷O of atom 99", "neighbours_(and_how_many_O_each_metal_has)": "Ga at 1.83 Å (3 O), Ga at 1.88 Å (4 O), Zn at 2.17 Å (4 O)", "from_the_defect_Å": 3.16, "in_the_perfect_film": "Ga at 1.80 Å (4 O), Ga at 1.87 Å (4 O), Zn at 2.17 Å (4 O)", "moved_from_there_Å": 0.04, "spin_in_s,_p_and_d": {"r²SCAN": "0.006 0.032 0.000", "LAK": "0.006 0.035 0.000", "HSE06": "0.006 0.031 0.000"}, "isotropic_coupling_MHz": {"r²SCAN": -54.2, "LAK": -53.7, "HSE06": -53.1}, "principal_values_MHz": {"r²SCAN": [-47.2, -47.3, -68.1], "LAK": [-46.6, -46.9, -67.5], "HSE06": [-46.1, -46.3, -66.9]}}, {"nucleus": "⁶⁹Ga of atom 9", "neighbours": "O at 1.82, 1.86, 1.90 and 1.94 Å; nearest metal Ga at 3.13 Å", "from_the_defect_Å": 3.87, "in_the_perfect_film": "O at 1.80, 1.86, 1.90 and 1.93 Å; nearest metal Ga at 3.09 Å", "moved_from_there_Å": 0.02, "spin_in_s,_p_and_d": {"r²SCAN": "0.011 0.006 0.000", "LAK": "0.010 0.006 0.000", "HSE06": "0.010 0.006 0.000"}, "isotropic_coupling_MHz": {"r²SCAN": 221, "LAK": 205, "HSE06": 194}, "principal_values_MHz": {"r²SCAN": [217, 217, 229], "LAK": [201, 201, 214], "HSE06": [189, 190, 202]}}, {"nucleus": "⁶⁹Ga of atom 29", "neighbours": "O at 1.92, 1.92, 1.94 and 2.04 Å; H at 1.67 Å; nearest metal Ga at 2.72 Å", "from_the_defect_Å": 1.67, "in_the_perfect_film": "O at 1.89, 1.91, 1.92, 1.95 and 2.07 Å; nearest metal Ga at 2.72 Å", "moved_from_there_Å": 0.15, "spin_in_s,_p_and_d": {"r²SCAN": "-0.005 0.007 0.012", "LAK": "-0.006 0.006 0.012", "HSE06": "-0.004 0.008 0.012"}, "isotropic_coupling_MHz": {"r²SCAN": -92, "LAK": -112, "HSE06": -86}, "principal_values_MHz": {"r²SCAN": [-73, -100, -104], "LAK": [-92, -120, -123], "HSE06": [-67, -93, -98]}}, {"nucleus": "⁶⁹Ga of atom 32", "neighbours": "O at 1.80, 1.82, 1.86 and 1.88 Å; nearest metal Zn at 2.72 Å", "from_the_defect_Å": 4.77, "in_the_perfect_film": "O at 1.80, 1.82, 1.85 and 1.87 Å; nearest metal Zn at 2.73 Å", "moved_from_there_Å": 0.04, "spin_in_s,_p_and_d": {"r²SCAN": "0.003 0.002 0.001", "LAK": "0.003 0.002 0.001", "HSE06": "0.003 0.002 0.001"}, "isotropic_coupling_MHz": {"r²SCAN": 64.0, "LAK": 56.2, "HSE06": 51.9}, "principal_values_MHz": {"r²SCAN": [62.1, 62.6, 67.3], "LAK": [54.2, 54.7, 59.9], "HSE06": [50.0, 50.5, 55.2]}}], "ESR_pattern's_standard_deviation_mT": {"whole": {"r²SCAN": 119.0, "LAK": 123.5, "HSE06": 120.2}, "without_the_nucleus_that_adds_most": {"r²SCAN": 10.7, "LAK": 10.3, "HSE06": 9.4}}, "run_times": ["r²SCAN single point with spin, and hyperfine couplings, in VASP (168 atoms): 1,192 s on 16 vCPUs (Intel Xeon).", "LAK single point with spin, and hyperfine couplings, in VASP (168 atoms): 1,627 s on 16 vCPUs (Intel Xeon).", "HSE06 single point with spin, and hyperfine couplings, in VASP (168 atoms): 3,447 s on 32 vCPUs (AMD EPYC)."]}